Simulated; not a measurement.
{"capacitor": "A film of tetragonal (P4mm) PbTiO₃ (001), 17 cation planes thick, ending in PbO, at −3% strain, between Pt(001) electrodes", "model": "It's a periodic stack at 0 K, which starts as one domain with abrupt, coherent interfaces, though the search may move their outermost anions. One slab of the electrode joins the film's top to the next image's bottom, which shorts the capacitor. The cell's area is 14.2 Å², each plane has 1 of the film's cations, and the electrodes are strained onto it. The strain is biaxial, and counted from the stress-free polar bulk. Below, the bulk is a crystal that is held at the film's lattice in the plane, and relaxed across it. All but three planes at each face of the film move sideways as one, so in its middle the octahedra can't tilt, nor the film polarise in its plane. Each electrode is centred on the fourfold axis of a simple perovskite's cell, and the stack is held to whatever symmetry it has.", "method": "Plane-wave PAW DFT in VASP 6.6.1 at 520 eV, with 6 irreducible k-points, Gaussian smearing of 0.15 eV and no spin. For each face the learned potential PET-MAD proposed structures, from the registries that keep a simple perovskite's fourfold axis, at one orientation of the electrode. The whole stack's atoms and its third cell vector were then relaxed in r²SCAN+rVV10, with PET-MAD proposing the steps. Every other method is a single point on that structure. A barrier is the distance from the Fermi level to the film's band edge, extrapolated to its outermost cations along the straight line of the electrostatic potential at its middle's atoms, whose slope is the field. In a polar (001) fluorite that line is fitted with a tail from each face, which falls to 31% a plane, so its field is the one that the middle would have without the faces' distortions. r²SCAN+rVV10's edges are those of a crystal that repeats the film's middle, on a Γ-centred mesh and without spin–orbit coupling. Each other method's edges are those, moved by its difference from r²SCAN+rVV10 in the bulk. r²SCAN+rVV10, PBEsol, LDA and RPBE, whose gaps are too small, are each self-consistent in the whole stack, as is TASK, whose gap is wider. The values with HSE06's edges keep r²SCAN+rVV10's potential and Fermi level in the stack. HSE06's shift of the bulk's edges is calculated with the PAW file Pb_d, and everything else with Pb_d_GW. The polarisation is the Berry phase of the crystal that repeats the middle, and the displacement field adds the electrons' response to the film's field, by PBEsol's optical permittivity. A layer's offset is null where it lacks a fifth or more of the bulk's anions. A contact is a pair within 1.2 times the sum of its covalent radii, and isn't a bond where anions lie between two metals.", "known_errors": "These ideal interfaces miss our marks against measured ones, which are rough, oxidised and full of defects. Our 52 barriers with HSE06's edges are a mean of 0.6 eV (28%) off, counting three that we couldn't calculate as wholly wrong, and their changes between electrodes 0.47 eV (94%), with 71% of signs right. In GaN the Fermi level always came out too near the valence band, by up to 1.2 eV. In our own tests, HSE06 in the whole stack differed from its edges alone by a mean of 0.15 eV, and by up to 0.7 (25%). An electrode twice as thick moved two stacks' barriers by up to 0.07 eV (3%), and Quantum ESPRESSO matched VASP's PBEsol barriers to a mean of 0.01 eV (under 1%). The barriers' changes on switching also miss our mark. Eight are a mean of 0.7 eV (130%) from measured ones, which is worse than guessing no change. SrRuO₃'s screening length on BaTiO₃ is 2.1 and 3.4 times two measured ones. An electrode twice as thick moved two stacks' changes by 0.05 eV (14 and 10%). Faces of nearly the same energy can have very different barriers, and the search can miss a lower one. Between HfO₂, Hf₀.₅Zr₀.₅O₂ and ZrO₂ on one electrode, beyond the usual shift between those films, 30% of the barriers differed by over 0.25 eV (14% of their mean), and the worst by 2.5 eV, which can reverse the change on switching. So such a difference may come from the face that was found, and not from the film or electrode.", "numerical_checks": "The relaxation took 10 DFT points, and left a largest force of 0.030 eV/Å. A single point with spin kept some moments, but changed the energy by under 0.005 eV a cell, which is too little to tell whether the stack is magnetic. A finer k-mesh moves PBEsol's barriers by up to 0.030 eV (1.7% of its gap), and the voltage across the film from -0.719 to -0.757 V (by 5%).", "doubts": ["Some of these results are doubtful; see the notes after them."], "the_film's_bulk": {"lattice": "held at the film's in the plane", "atoms_in_its_cell": 5, "that_cell's_r²SCAN+rVV10_edges_A": [3.762, 3.762, 4.567], "angles_deg": [90.0, 90.0, 90.0], "gaps_eV": {"r²SCAN+rVV10": 2.1, "PBEsol": 1.75, "LDA": 1.69, "RPBE": 1.84, "TASK": 2.62, "HSE06": 3.02}, "the_polar_phase's_r²SCAN+rVV10_polarisation_across_the_film_uC_per_cm2": 117.7, "its_PBEsol_optical_permittivity": 6.36}, "the_electrodes": {"crystal": "fcc Pt", "face": "Pt(001)", "r²SCAN+rVV10_bulk_a_b_c_A": [3.935, 3.935, 3.935], "principal_strains_to_fit_the_film_percent": [-4.4, -4.4], "atomic_planes": 5, "atoms_in_its_first_plane": {"Pt": 2}}, "on_switching": {"about": "The downward state is the upward one inverted. Each electrode keeps one registry in both polarities, but its bonding can change. The effective screening length is ε₀ times the barrier's change over the displacement field's, and is negative where that bonding outweighs the imperfect screening.", "either_electrode": {"electron_barrier_with_the_polarisation_pointing_away_less_towards_it_eV": {"r²SCAN+rVV10": 0.79, "PBEsol": 0.72, "LDA": 0.74, "RPBE": 0.76, "TASK": 1.0, "the_methods_agree_in_sign": "yes", "PBEsol_on_a_finer_k-mesh": 0.76}, "r²SCAN+rVV10_effective_screening_length_A": 0.031}}, "polarised_upwards": {"outcome": "It stays polar, with 96% of the bulk's polarisation across its middle.", "between_the_outermost_cation_planes_A": 36.31, "barriers_at_the_bottom_and_top_eV": {"HSE06's edges on r²SCAN+rVV10's line-up": {"for_electrons": [2.27, 1.48], "for_holes": [0.73, 1.52]}, "r²SCAN+rVV10": {"for_electrons": [1.71, 0.92], "for_holes": [0.37, 1.17]}, "PBEsol": {"for_electrons": [1.46, 0.74], "for_holes": [0.27, 0.99]}, "LDA": {"for_electrons": [1.41, 0.67], "for_holes": [0.26, 1.0]}, "RPBE": {"for_electrons": [1.51, 0.75], "for_holes": [0.31, 1.07]}, "TASK": {"for_electrons": [2.05, 1.05], "for_holes": [0.55, 1.55]}, "PBEsol_on_a_finer_k-mesh": {"for_electrons": [1.49, 0.74], "for_holes": [0.24, 1.0]}}, "upward_field_in_the_film_MV_per_cm": {"r²SCAN+rVV10": -2.2, "PBEsol": -2.0, "LDA": -2.0, "RPBE": -2.1, "TASK": -2.7}, "r²SCAN+rVV10_in_the_middle": {"upward_polarisation_of_its_structure_at_no_field_uC_per_cm2": 113.4, "upward_displacement_field_uC_per_cm2": 112.2, "strain_across_the_film_percent": -0.8}, "r²SCAN+rVV10_cation_planes_from_the_bottom": {"height_A": [0.0, 2.12, 4.54, 6.65, 9.07, 11.18, 13.6, 15.71, 18.13, 20.24, 22.66, 24.77, 27.2, 29.31, 31.74, 33.86, 36.31], "cations'_offset_above_their_layer's_anions_A": [0.55, 0.47, 0.66, 0.48, 0.67, 0.48, 0.66, 0.48, 0.66, 0.48, 0.66, 0.48, 0.67, 0.48, 0.68, 0.49, 0.67], "that_offset_in_the_bulk_A": [0.71, 0.5, 0.71, 0.5, 0.71, 0.5, 0.71, 0.5, 0.71, 0.5, 0.71, 0.5, 0.71, 0.5, 0.71, 0.5, 0.71], "states_at_the_Fermi_level_per_eV_and_cation": [0.18, 0.032, 0.0053, 0.00085, 0.00014, 2.3e-05, 7e-06, 9.7e-07, 7.9e-07, 3.4e-07, 5.3e-06, 7.9e-06, 8.9e-05, 0.00026, 0.0021, 0.0084, 0.069], "cations'_mean_Bader_charge_e": [1.47, 2.26, 1.43, 2.27, 1.43, 2.26, 1.43, 2.26, 1.43, 2.26, 1.43, 2.26, 1.43, 2.27, 1.43, 2.27, 1.1]}, "r²SCAN+rVV10_interfaces": {"bottom": {"outermost_cations_to_the_electrode's_first_plane_A": 2.68, "that_plane's_buckling_A": 0.33, "outermost_non-metals'_heights_beyond_those_cations_A": {"O": [0.55]}, "contacts_from_the_film_to_the_electrode": [{"pair": "O–Pt", "per_nm2": 7.1, "shortest_and_mean_A": [1.96, 1.96]}, {"pair": "Pb–Pt", "per_nm2": 7.1, "shortest_and_mean_A": [2.85, 2.85]}], "Bader_charge_of_the_electrode's_nearer_half_e_per_nm2": 1.08, "outermost_non-metals'_mean_Bader_charges_e": {"O": -1.01}, "search": "Of 4 structures relaxed on PET-MAD, no other was distinct and low enough to try in DFT."}, "top": {"outermost_cations_to_the_electrode's_first_plane_A": 2.72, "that_plane's_buckling_A": 0.18, "outermost_non-metals'_heights_beyond_those_cations_A": {"O": [-0.67]}, "contacts_from_the_film_to_the_electrode": [{"pair": "Pb–Pt", "per_nm2": 7.1, "shortest_and_mean_A": [2.63, 2.63]}], "Bader_charge_of_the_electrode's_nearer_half_e_per_nm2": -2.5, "outermost_non-metals'_mean_Bader_charges_e": {"O": -1.16}, "search": "Of 4 structures relaxed on PET-MAD, no other was distinct and low enough to try in DFT."}}, "r²SCAN+rVV10_structure": {"formula": "Pb9O25Ti8Pt10", "cell_A": [[3.762, 0.0, 0.0], [0.0, 3.762, 0.0], [0.0, 0.0, 50.13]], "atoms_x_y_z_A": "Pt 1.88 0.00 -4.81; Pt 0.00 1.88 -4.81; Pt 0.00 0.00 -2.85; Pt 1.88 1.88 -2.51; O 1.88 1.88 -0.55; Pb 0.00 0.00 0.00; O 1.88 0.00 1.65; O 0.00 1.88 1.65; Ti 1.88 1.88 2.12; O 1.88 1.88 3.88; Pb 0.00 0.00 4.54; O 1.88 0.00 6.17; O 0.00 1.88 6.17; Ti 1.88 1.88 6.65; O 1.88 1.88 8.41; Pb 0.00 0.00 9.07; O 1.88 0.00 10.70; O 0.00 1.88 10.70; Ti 1.88 1.88 11.18; O 1.88 1.88 12.94; Pb 0.00 0.00 13.60; O 1.88 0.00 15.23; O 0.00 1.88 15.23; Ti 1.88 1.88 15.71; O 1.88 1.88 17.47; Pb 0.00 0.00 18.13; O 1.88 0.00 19.76; O 0.00 1.88 19.76; Ti 1.88 1.88 20.24; O 1.88 1.88 22.00; Pb 0.00 0.00 22.66; O 1.88 0.00 24.29; O 0.00 1.88 24.29; Ti 1.88 1.88 24.77; O 1.88 1.88 26.53; Pb 0.00 0.00 27.20; O 1.88 0.00 28.83; O 0.00 1.88 28.83; Ti 1.88 1.88 29.31; O 1.88 1.88 31.07; Pb 0.00 0.00 31.74; O 1.88 0.00 33.37; O 0.00 1.88 33.37; Ti 1.88 1.88 33.86; O 1.88 1.88 35.64; Pb 0.00 0.00 36.31; Pt 0.00 0.00 38.94; Pt 1.88 1.88 39.11; Pt 1.88 0.00 41.11; Pt 0.00 1.88 41.11; Pt 1.88 1.88 43.14; Pt 0.00 0.00 43.29"}}, "notes_on_the_results": {"doubts": ["In this stack, in PBEsol and LDA a band edge at a face is within 0.3 eV of the Fermi level or past it, which may pin those methods there."]}, "run_times": ["r²SCAN+rVV10 relaxation of the film's bulk crystal in VASP, 2 runs (5 atoms): 538 to 588 s each on 32 vCPUs (AMD EPYC).", "r²SCAN+rVV10, PBEsol, LDA, RPBE, TASK band edges of the film's bulk crystal in VASP (5 atoms): 45 s on 32 vCPUs (AMD EPYC).", "r²SCAN+rVV10, HSE06 band edges of the film's bulk crystal in VASP (5 atoms): 416 s on 32 vCPUs (Intel Xeon).", "r²SCAN+rVV10 Berry phases and PBEsol optical permittivity of the film's bulk crystal in VASP (5 atoms): 744 s on 32 vCPUs (AMD EPYC).", "r²SCAN+rVV10 relaxation of an electrode's bulk crystal in VASP (4 atoms): 309 s on 16 vCPUs (AMD EPYC).", "search for an interface's structure with the learned potential PET-MAD, 2 runs (27 atoms): 25 to 26 s each on 8 vCPUs (AMD EPYC).", "first relaxation of a capacitor with the learned potential PET-MAD (52 atoms): 13 s on 8 vCPUs (AMD EPYC).", "r²SCAN+rVV10 relaxation of a capacitor in VASP, with steps from PET-MAD (52 atoms): 2,399 s on 32 vCPUs (AMD EPYC).", "r²SCAN+rVV10 single point of a capacitor in VASP, with Bader charges by critic2 (52 atoms): 399 s on 32 vCPUs (AMD EPYC).", "PBEsol, LDA, RPBE single points of a capacitor in VASP (52 atoms): 252 s on 32 vCPUs (AMD EPYC).", "PBEsol single point of a capacitor in VASP (52 atoms): 409 s on 32 vCPUs (Intel Xeon).", "r²SCAN+rVV10 single point of a capacitor with spin in VASP (52 atoms): 855 s on 32 vCPUs (AMD EPYC).", "TASK single point of a capacitor in VASP (52 atoms): 408 s on 32 vCPUs (AMD EPYC).", "r²SCAN+rVV10 band edges and Berry phase of a crystal that repeats the film's middle in VASP (5 atoms): 261 s on 32 vCPUs (AMD EPYC)."]}